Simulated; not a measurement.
{"series": "Core levels of the products of the adsorption of light diatomic gases on Ge(100)-(2×1), with one OH and one H on each dimer, and every OH on the same side of the row", "what_changes": "the molecule", "about": "These values are gathered from the members' own records, and the series may have further members that aren't given here. A pair of members is compared in the methods that have both. The methods disagree on it if two put it in opposite orders, each by more than any stated margin, and it's otherwise too close to tell if one is within that margin. Signs are counted likewise. A percentage is null where the mean size is within the margin. Agreement between methods doesn't show that they're right.", "quantities": [{"quantity": "O 1s binding energy from the clean face's vacuum level, in eV", "methods_and_checks": ["Plane-wave PAW DFT in VASP 6.6.1, as the difference of total energies with and without a core hole, corrected on a surface for the hole's periodic images. Each functional takes the same structure, which r²SCAN+rVV10 in our DFT code relaxed, mostly from a learned potential's proposal. Each element's binding energies are tied to one measured line, so the functionals' agreement on their size shows little, and it's their changes between members that test them. The runs have a frozen core, and on our test molecules r²SCAN's 2p shifts of Al, Si, P and S were on average 6 to 7% larger than all-electron PySCF's, by up to 0.6 eV, and some metals' were off by as large a share or more. A small shift whose initial- and final-state parts nearly cancel can be off by a larger one. A member with unlike atoms of an element gives the sort that its note names. Unless the quantity names an element, that atom can be of another element from one member to the next, as the one that binds comes first. Outside metals each face has its own zero, its vacuum level, so a change of binding energy between faces includes that of their potentials, and spectra wouldn't show it as it stands. Members can differ in their site and coverage, and their own records have the known errors."], "members": [{"member": "CO", "note": "1s of O in CHO, bonded to C, and to Ge of the surface", "r²SCAN": 537.12, "HSE06": 537.12, "PBEsol": 537.14}, {"member": "O2", "note": "1s of O in O2, bonded to O, and to Ge of the surface; its own record has a doubt. Its energy was slow to settle, probably as electrons drifted into a level that the hole pulls down, so every functional's value may include some or all of that transfer.", "r²SCAN": 536.01, "HSE06": 536.14, "PBEsol": 536.07}], "agreement": {"margin": 0.1, "all methods": {"on_each_member's_sign": {"agree": 2, "disagree": 0}, "on_each_pair's_order": {"agree": 1, "disagree": 0}}, "HSE06 against r²SCAN": {"on_each_member's_sign": {"agree": 2, "disagree": 0}, "on_each_pair's_order": {"agree": 1, "disagree": 0}, "mean_difference": 0.065, "mean_absolute_difference_as_percent_of_the_mean_size": 0.0, "mean_absolute_difference_in_changes_between_members_as_percent_of_their_mean_size": 11.7}, "PBEsol against r²SCAN": {"on_each_member's_sign": {"agree": 2, "disagree": 0}, "on_each_pair's_order": {"agree": 1, "disagree": 0}, "mean_difference": 0.04, "mean_absolute_difference_as_percent_of_the_mean_size": 0.0, "mean_absolute_difference_in_changes_between_members_as_percent_of_their_mean_size": 3.6}}}, {"quantity": "shift from the substrate's own line, of a surface atom that the species has changed, in eV", "methods_and_checks": ["Plane-wave PAW DFT in VASP 6.6.1, as the difference of total energies with and without a core hole, corrected on a surface for the hole's periodic images. Each functional takes the same structure, which r²SCAN+rVV10 in our DFT code relaxed, mostly from a learned potential's proposal. Each element's binding energies are tied to one measured line, so the functionals' agreement on their size shows little, and it's their changes between members that test them. The runs have a frozen core, and on our test molecules r²SCAN's 2p shifts of Al, Si, P and S were on average 6 to 7% larger than all-electron PySCF's, by up to 0.6 eV, and some metals' were off by as large a share or more. A small shift whose initial- and final-state parts nearly cancel can be off by a larger one. A member with unlike atoms of an element gives the sort that its note names. Unless the quantity names an element, that atom can be of another element from one member to the next, as the one that binds comes first. Outside metals each face has its own zero, its vacuum level, so a change of binding energy between faces includes that of their potentials, and spectra wouldn't show it as it stands. Members can differ in their site and coverage, and their own records have the known errors."], "members": [{"member": "CO", "note": "3d5/2 of surface Ge bonded to 3 Ge, and to O of the species", "r²SCAN": 0.69, "HSE06": 0.72, "PBEsol": 0.63}, {"member": "O2", "note": "3d5/2 of surface Ge bonded to O and 2 Ge, and to O of the species", "r²SCAN": 0.96, "HSE06": 0.99, "PBEsol": 0.87}], "agreement": {"margin": 0.1, "all methods": {"on_each_member's_sign": {"agree": 2, "disagree": 0}, "on_each_pair's_order": {"agree": 1, "disagree": 0}}, "HSE06 against r²SCAN": {"on_each_member's_sign": {"agree": 2, "disagree": 0}, "on_each_pair's_order": {"agree": 1, "disagree": 0}, "mean_difference": 0.03, "mean_absolute_difference_as_percent_of_the_mean_size": 3.6, "mean_absolute_difference_in_changes_between_members_as_percent_of_their_mean_size": 0.0}, "PBEsol against r²SCAN": {"on_each_member's_sign": {"agree": 2, "disagree": 0}, "on_each_pair's_order": {"agree": 1, "disagree": 0}, "mean_difference": -0.075, "mean_absolute_difference_as_percent_of_the_mean_size": 9.1, "mean_absolute_difference_in_changes_between_members_as_percent_of_their_mean_size": 11.1}}}]}